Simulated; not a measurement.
{"formula": "C9H11Cu2N15", "space_group": "P-1", "property": "relaxed structure and formation energy", "method": {"name": "r²SCAN+rVV10", "program": "dft", "known_error": "On molecular and organic crystals with hydrogen in our tests, none with a Hubbard U, it put 14 formation energies 0.1 eV per atom below their measured enthalpies, and made volumes 5% too small, on average. Its competing phases and elements may have used any of our builds. Put on one zero, their energies agreed within 0.13 meV per atom in nine of ten, but about one magnetic run in fifty ended in another state."}, "notes": ["The hull is built from a list of measured and predicted phases of these elements, in the same method. Most of those were relaxed by a learned potential and then loosely by DFT, which in a few left the potential's cell as it was.", "In our tests the cohesive energies of 22 transition metals missed by 0.4 eV per atom on average, and a compound carries its elements' errors in proportion.", "The formation energy leaves out zero-point energy, which matters with so much hydrogen, and in our tests those of compounds rich in N–H bonds lay 0.06 to 0.19 eV per atom below their measured enthalpies.", "An organic compound can lie far above the hull and still keep, since its bonds change only over high barriers.", "The groups are judged by their atoms' distances, and leave out bonds to metals.", "A label such as Cu1 counts that element's sites, in the structure's order.", "The formation energy is relative to fcc Cu, graphite, N₂ molecules and H₂ molecules.", "Our list of phases has no other structure of this formula, so none was compared.", "r²SCAN makes azides too stable beside N₂. In our tests without dispersion, 11 metal azides all came out below their measured formation enthalpies (Gray and Waddington, 1956, Proc. R. Soc. Lond. A 235, 106), by 0.5 to 1.1 eV for each N₃ group. So an azide can seem stable though the real one would release energy by giving off N₂.", "Without a U, the gap in r²SCAN+rVV10 of a compound with moments on an open d shell can be several times too narrow.", "r²SCAN+rVV10 can choose the wrong magnetic order, or give one to a crystal that really has none."], "structure": {"cell": {"a": 7.548, "b": 8.491, "c": 12.72, "alpha": 84.84, "beta": 80.42, "gamma": 72.65}, "sites": [["Cu", "2i", 0.1604, 0.042, 0.4139], ["Cu", "2i", 0.3103, 0.5445, 0.0826], ["C", "2i", 0.0152, 0.1917, 0.9861], ["C", "2i", 0.1062, 0.3815, 0.8858], ["C", "2i", 0.1801, 0.387, 0.3939], ["C", "2i", 0.2069, 0.1426, 0.9711], ["C", "2i", 0.2119, 0.2887, 0.2384], ["C", "2i", 0.2246, 0.4996, 0.3179], ["C", "2i", 0.2771, 0.2248, 0.6506], ["C", "2i", 0.4451, 0.9644, 0.6462], ["C", "2i", 0.4617, 0.2161, 0.6192], ["N", "2i", 0.0461, 0.659, 0.0676], ["N", "2i", 0.1077, 0.8614, 0.5191], ["N", "2i", 0.1103, 0.9404, 0.2625], ["N", "2i", 0.1721, 0.2543, 0.3429], ["N", "2i", 0.2034, 0.7262, 0.5449], ["N", "2i", 0.2297, 0.8606, 0.2017], ["N", "2i", 0.2444, 0.4363, 0.2195], ["N", "2i", 0.2609, 0.2648, 0.9083], ["N", "2i", 0.2704, 0.0651, 0.6676], ["N", "2i", 0.2567, 0.7275, 0.7889], ["N", "2i", 0.2915, 0.5978, 0.5698], ["N", "2i", 0.3363, 0.6591, 0.8566], ["N", "2i", 0.349, 0.7794, 0.1402], ["N", "2i", 0.4168, 0.5872, 0.929], ["N", "2i", 0.4345, 0.9476, 0.3834], ["H", "2i", 0.0807, 0.8696, 0.9688], ["H", "2i", 0.107, 0.4911, 0.8361], ["H", "2i", 0.1506, 0.0315, 0.694], ["H", "2i", 0.1572, 0.3912, 0.4795], ["H", "2i", 0.1528, 0.3284, 0.6623], ["H", "2i", 0.2152, 0.2077, 0.1769], ["H", "2i", 0.2427, 0.6187, 0.3267], ["H", "2i", 0.3063, 0.0333, 0.9991], ["H", "2i", 0.3987, 0.2618, 0.8815], ["H", "2i", 0.4793, 0.8317, 0.6513], ["H", "2i", 0.4777, 0.6836, 0.4013]], "relaxed_in": "r²SCAN+rVV10", "before_relaxation": {"source": "a measured one from the Crystallography Open Database", "space_group": "P-1", "cell": {"a": 7.696, "b": 8.725, "c": 13.117, "alpha": 83.1, "beta": 77.46, "gamma": 71.48}, "sites": [["Cu", "2i", 0.1633, 0.0384, 0.4139], ["Cu", "2i", 0.3091, 0.5412, 0.083], ["C", "2i", 0.0164, 0.1968, 0.9793], ["C", "2i", 0.1039, 0.3863, 0.8879], ["C", "2i", 0.1853, 0.3763, 0.3881], ["C", "2i", 0.2038, 0.1503, 0.9675], ["C", "2i", 0.2139, 0.2867, 0.2407], ["C", "2i", 0.2216, 0.4879, 0.315], ["C", "2i", 0.2768, 0.2367, 0.6518], ["C", "2i", 0.4359, 0.9866, 0.6447], ["C", "2i", 0.4611, 0.223, 0.6239], ["N", "2i", 0.0461, 0.6575, 0.0714], ["N", "2i", 0.1079, 0.866, 0.5215], ["N", "2i", 0.1161, 0.9342, 0.2667], ["N", "2i", 0.1816, 0.2466, 0.3418], ["N", "2i", 0.2013, 0.7361, 0.5496], ["N", "2i", 0.2319, 0.8561, 0.2035], ["N", "2i", 0.2403, 0.4329, 0.2198], ["N", "2i", 0.2573, 0.2739, 0.9094], ["N", "2i", 0.2658, 0.0831, 0.6624], ["N", "2i", 0.273, 0.7287, 0.7957], ["N", "2i", 0.287, 0.6105, 0.5748], ["N", "2i", 0.3433, 0.6624, 0.8624], ["N", "2i", 0.3455, 0.7768, 0.1391], ["N", "2i", 0.4181, 0.5873, 0.9309], ["N", "2i", 0.4386, 0.9381, 0.3815], ["H", "2i", 0.0596, 0.8629, 0.9829], ["H", "2i", 0.1032, 0.483, 0.8492], ["H", "2i", 0.1653, 0.0549, 0.678], ["H", "2i", 0.1654, 0.3859, 0.4598], ["H", "2i", 0.1781, 0.3318, 0.6615], ["H", "2i", 0.218, 0.2204, 0.1892], ["H", "2i", 0.2324, 0.5869, 0.3274], ["H", "2i", 0.2802, 0.0546, 0.9934], ["H", "2i", 0.3698, 0.2784, 0.8901], ["H", "2i", 0.465, 0.8744, 0.6501], ["H", "2i", 0.4885, 0.6912, 0.3894]]}}, "values": {"formation_energy_eV_per_atom": 0.13, "energy_above_hull_meV_per_atom": 306, "cohesive_energy_eV_per_atom": 4.61, "band_gap_eV": 1.35, "gap_is_direct": true, "least_direct_gap_eV": 1.35, "density_g_per_cm3": 1.98, "volume_Å3_per_atom": 10.36, "magnetic_order": "antiferromagnetic", "kind_of_order_is_decided_in_this_method": true, "net_moment_μB_per_formula_unit": 0.0, "covalent_groups_of_non_metals_per_formula_unit": {"C3H4N2": 2, "C3H3N2": 1, "N3": 3}, "dimensions_of_bonding": 2, "is_polar": false, "nearest_neighbours_Å": {"N–H": 1.02, "C–H": 1.07, "N–N": 1.14, "C–N": 1.33, "Cu–N": 1.95}, "neighbours": {"Cu1 and Cu2": "5 N (4 at 1.95 to 2.03 and 1 at 2.30 to 2.31 Å) [CuN₅ square pyramid; more N from 2.86 Å]", "C1, C3, C4, C6, C7 and C9": "1 H at 1.07 to 1.08 Å, 1 C at 1.37 Å and 1 N at 1.37 to 1.38 Å (C–C–N 106 to 109°)", "C2, C5 and C8": "1 H at 1.08 Å and 2 N at 1.33 to 1.34 Å (N–C–N 110 to 112°)", "N1, N4, N7 and N15": "2 C at 1.33 to 1.38 Å (106 to 107° apart) and 1 Cu at 1.95 to 1.97 Å", "N2 and N14": "1 N at 1.21 Å and 2 Cu at 2.01 to 2.03 Å", "N3 and N13": "1 N at 1.17 to 1.18 Å and 1 Cu at 2.30 to 2.31 Å (N–N–Cu 119 to 124°)", "N5, N6 and N12": "2 N at 1.14 to 1.21 Å (179° apart)", "N8 and N9": "1 H at 1.02 to 1.03 Å and 2 C at 1.34 to 1.37 Å (C–N–C 108°)", "N10 and N11": "1 N at 1.14 to 1.15 Å", "H1, H2, H4, H5, H6, H7, H8, H10 and H11": "1 C at 1.07 to 1.08 Å", "H3 and H9": "1 N at 1.02 to 1.03 Å, facing 1 N at 1.81 to 1.90 Å (N–H···N 158 to 167°)"}, "shortest_distances_of_other_pairs_Å": {"Cu–Cu": 3.19}, "lowest_mixture_of_other_formulas": [{"formula": "C3H6N6", "space_group": "P2_1/c", "share_of_atoms": 0.743, "formation_energy_eV_per_atom": -0.23}, {"formula": "N2", "space_group": "P4_2/mnm", "share_of_atoms": 0.108, "formation_energy_eV_per_atom": -0.047, "structure_is_from": "the Materials Project"}, {"formula": "C", "share_of_atoms": 0.095}, {"formula": "Cu", "share_of_atoms": 0.054}], "energy_above_that_mixture_meV_per_atom": 306}, "measured": ["Measured at an unlisted temperature: a = 7.696 Å, b = 8.725 Å, c = 13.117 Å, α = 83.10°, β = 77.46° and γ = 71.48° (Chakraborty et al., Inorganic Chemistry, 2014; COD 4341427). The relaxed volume is 5.8% smaller. In the measured cell, the relaxed fractional coordinates put every atom but H within 0.19 Å of its measured place, and every H within 0.36 Å. A measured place of H is often rough, above all where it was found with X-rays, which hardly see H and put it too near the atom that it is bonded to."], "notes_on_the_results": {"notes": ["DFT reaches this structure both by itself and after a learned potential has taken the relaxation's first steps. No distortion of lower symmetry was looked for, except any that an order of spins or orbitals brings, so the crystal may be unstable against one.", "Its volume ends 6% smaller than in the measured structure from which it began. The calculation leaves out thermal and zero-point expansion.", "Through its 5 N, each Cu shares an edge with 1 Cu. That count leaves out C.", "The strongest bonds, judged by their lengths, form layers, and the shortest contact between those is N–H at 1.81 Å. Between atoms other than H it is N–N at 2.82 Å.", "The band gap is direct, at the zone-boundary point k = (0, 0.5, 0.5). The conduction bands are as low at Γ, to within 0.01 eV. Here k is in the reciprocal axes of the conventional cell."]}, "run_times": {"relaxation_and_ground_state": ["The learned potential PET-MAD, first guess at the structure, which DFT may not use (74 atoms): 50 s on 4 vCPUs (AMD EPYC).", "r²SCAN+rVV10 single point, 46 runs: from 10 s (74 atoms, 18 k-points, light settings) to 65 s (74 atoms, 64 k-points, spin-polarised) on 16 vCPUs (AMD EPYC), summing to 20 min.", "r²SCAN+rVV10 relaxation, 8 runs (74 atoms, spin-polarised): from 43 s (32 k-points, 2 steps) to 1.8 min (60 k-points, 2 steps) on 16 vCPUs (AMD EPYC), summing to 10 min.", "r²SCAN+rVV10 single point with band energies, 3 runs (74 atoms, 60 k-points, spin-polarised): from 2.0 min to 2.2 min (both of those: bands at 30 k-points) on 16 vCPUs (AMD EPYC), summing to 6.2 min.", "Together these used 9.8 vCPU-hours."]}}